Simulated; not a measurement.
{"formula": "C12H12Cl2CuN2O10", "space_group": "P-1", "property": "electric field gradients and quadrupole couplings", "method": {"name": "r²SCAN+rVV10", "program": "dft", "known_error": "In our tests on 74 crystals, none a known magnet or with a U, 83 quadrupole couplings lay typically 10% from the measured ones, but small ones can be far off, and in four salts with nearly degenerate d orbitals Fe's Mössbauer splittings were mostly 1.6 to 3 times too large."}, "notes": ["The gradients are for atoms at rest. Vzz is the tensor's principal value of largest size. A coupling is the size of eQVzz/h, for the isotope's tabulated quadrupole moment Q (Stone, IAEA, INDC(NDS)-0833, 2021). A site's number counts its element's sites in the structure's order.", "The gradients are those of the magnetic state, whose order, uneven filling of the orbitals or slight distortion can give a site a gradient or an asymmetry that the structure's symmetry forbids. Where it makes a site's atoms differ, the largest is given. An NQR line leaves out the hyperfine field of that order, which would split it.", "Our tests had no ²H, and no ¹⁴N in a molecule. Where water or a CH₃, NH₃ or NH₄ group turns, a measured coupling is an average, and can be far smaller.", "The remaining notes are on the crystal's structure and ground state.", "Without a U, the gap in r²SCAN+rVV10 of a compound with moments on an open d shell can be several times too narrow.", "r²SCAN+rVV10 can choose the wrong magnetic order, or give one to a crystal that really has none."], "caution": "Some of these results are doubtful; see the notes after them.", "values": {"sites": {"N1": {"Vzz_1e21_V_per_m2": -5.0, "asymmetry": 0.09, "isotope": "14N", "quadrupole_coupling_size_MHz": 2.47, "highest_NQR_line_MHz": 1.91}, "N2": {"Vzz_1e21_V_per_m2": -4.97, "asymmetry": 0.11, "isotope": "14N", "quadrupole_coupling_size_MHz": 2.45, "highest_NQR_line_MHz": 1.91}, "H1": {"Vzz_1e21_V_per_m2": 2.72, "asymmetry": 0.04, "isotope": "2H", "quadrupole_coupling_size_MHz": 0.188, "highest_NQR_line_MHz": 0.143}, "H2": {"Vzz_1e21_V_per_m2": 3.39, "asymmetry": 0.12, "isotope": "2H", "quadrupole_coupling_size_MHz": 0.235, "highest_NQR_line_MHz": 0.183}, "H3": {"Vzz_1e21_V_per_m2": 2.79, "asymmetry": 0.06, "isotope": "2H", "quadrupole_coupling_size_MHz": 0.193, "highest_NQR_line_MHz": 0.147}, "H4": {"Vzz_1e21_V_per_m2": 2.8, "asymmetry": 0.06, "isotope": "2H", "quadrupole_coupling_size_MHz": 0.193, "highest_NQR_line_MHz": 0.148}, "H5": {"Vzz_1e21_V_per_m2": 3.26, "asymmetry": 0.14, "isotope": "2H", "quadrupole_coupling_size_MHz": 0.225, "highest_NQR_line_MHz": 0.177}, "H6": {"Vzz_1e21_V_per_m2": 3.39, "asymmetry": 0.13, "isotope": "2H", "quadrupole_coupling_size_MHz": 0.234, "highest_NQR_line_MHz": 0.183}, "H7": {"Vzz_1e21_V_per_m2": 2.77, "asymmetry": 0.05, "isotope": "2H", "quadrupole_coupling_size_MHz": 0.191, "highest_NQR_line_MHz": 0.146}, "H8": {"Vzz_1e21_V_per_m2": 3.85, "asymmetry": 0.1, "isotope": "2H", "quadrupole_coupling_size_MHz": 0.266, "highest_NQR_line_MHz": 0.206}, "H9": {"Vzz_1e21_V_per_m2": 2.8, "asymmetry": 0.05, "isotope": "2H", "quadrupole_coupling_size_MHz": 0.193, "highest_NQR_line_MHz": 0.147}, "H10": {"Vzz_1e21_V_per_m2": 2.78, "asymmetry": 0.04, "isotope": "2H", "quadrupole_coupling_size_MHz": 0.192, "highest_NQR_line_MHz": 0.146}, "H11": {"Vzz_1e21_V_per_m2": 2.81, "asymmetry": 0.06, "isotope": "2H", "quadrupole_coupling_size_MHz": 0.194, "highest_NQR_line_MHz": 0.148}, "H12": {"Vzz_1e21_V_per_m2": 2.79, "asymmetry": 0.08, "isotope": "2H", "quadrupole_coupling_size_MHz": 0.193, "highest_NQR_line_MHz": 0.148}, "Cu": {"Vzz_1e21_V_per_m2": -11.0, "asymmetry": 0.02, "Vzz_axis": "at 85° to its shortest bond (to O)", "isotope": "63Cu", "quadrupole_coupling_size_MHz": 58.7, "highest_NQR_line_MHz": 29.3}, "C1": {"Vzz_1e21_V_per_m2": 3.49, "asymmetry": 0.81}, "C2": {"Vzz_1e21_V_per_m2": 4.18, "asymmetry": 0.19}, "C3": {"Vzz_1e21_V_per_m2": 3.3, "asymmetry": 0.26}, "C4": {"Vzz_1e21_V_per_m2": 2.88, "asymmetry": 0.17}, "C5": {"Vzz_1e21_V_per_m2": -2.36, "asymmetry": 0.7}, "C6": {"Vzz_1e21_V_per_m2": 2.98, "asymmetry": 0.38}, "C7": {"Vzz_1e21_V_per_m2": -2.35, "asymmetry": 0.74}, "C8": {"Vzz_1e21_V_per_m2": 3.08, "asymmetry": 0.39}, "C9": {"Vzz_1e21_V_per_m2": 2.82, "asymmetry": 0.17}, "C10": {"Vzz_1e21_V_per_m2": 3.29, "asymmetry": 0.27}, "C11": {"Vzz_1e21_V_per_m2": 4.08, "asymmetry": 0.16}, "C12": {"Vzz_1e21_V_per_m2": 3.42, "asymmetry": 0.79}, "O1": {"Vzz_1e21_V_per_m2": 19.7, "asymmetry": 0.08, "isotope": "17O", "quadrupole_coupling_size_MHz": 12.2, "highest_NQR_line_MHz": 3.66}, "O2": {"Vzz_1e21_V_per_m2": -12.2, "asymmetry": 0.71, "isotope": "17O", "quadrupole_coupling_size_MHz": 7.57, "highest_NQR_line_MHz": 2.1}, "O3": {"Vzz_1e21_V_per_m2": 19.2, "asymmetry": 0.04, "isotope": "17O", "quadrupole_coupling_size_MHz": 11.9, "highest_NQR_line_MHz": 3.56}, "O4": {"Vzz_1e21_V_per_m2": 20.3, "asymmetry": 0.08, "isotope": "17O", "quadrupole_coupling_size_MHz": 12.6, "highest_NQR_line_MHz": 3.77}, "O5": {"Vzz_1e21_V_per_m2": 19.3, "asymmetry": 0.04, "isotope": "17O", "quadrupole_coupling_size_MHz": 11.9, "highest_NQR_line_MHz": 3.58}, "O6": {"Vzz_1e21_V_per_m2": -13.5, "asymmetry": 0.67, "isotope": "17O", "quadrupole_coupling_size_MHz": 8.36, "highest_NQR_line_MHz": 2.34}, "O7": {"Vzz_1e21_V_per_m2": 19.8, "asymmetry": 0.06, "isotope": "17O", "quadrupole_coupling_size_MHz": 12.3, "highest_NQR_line_MHz": 3.68}, "O8": {"Vzz_1e21_V_per_m2": 19.8, "asymmetry": 0.1, "isotope": "17O", "quadrupole_coupling_size_MHz": 12.2, "highest_NQR_line_MHz": 3.66}, "O9": {"Vzz_1e21_V_per_m2": 19.7, "asymmetry": 0.04, "isotope": "17O", "quadrupole_coupling_size_MHz": 12.2, "highest_NQR_line_MHz": 3.66}, "O10": {"Vzz_1e21_V_per_m2": 19.3, "asymmetry": 0.04, "isotope": "17O", "quadrupole_coupling_size_MHz": 11.9, "highest_NQR_line_MHz": 3.58}, "Cl1": {"Vzz_1e21_V_per_m2": 1.77, "asymmetry": 0.48, "isotope": "35Cl", "quadrupole_coupling_size_MHz": 3.5, "highest_NQR_line_MHz": 1.82}, "Cl2": {"Vzz_1e21_V_per_m2": -0.71, "asymmetry": 0.14, "isotope": "35Cl", "quadrupole_coupling_size_MHz": 1.4, "highest_NQR_line_MHz": 0.703}}}, "structure": {"cell": {"a": 7.657, "b": 10.39, "c": 10.626, "alpha": 76.58, "beta": 74.75, "gamma": 81.15}, "sites": [["N", "2i", 0.0995, 0.4309, 0.2583], ["N", "2i", 0.3401, 0.23, 0.2004], ["H", "2i", 0.0335, 0.7537, 0.0014], ["H", "2i", 0.0644, 0.7919, 0.4136], ["H", "2i", 0.0875, 0.4791, 0.6018], ["H", "2i", 0.1358, 0.2692, 0.7617], ["H", "2i", 0.1678, 0.6937, 0.513], ["H", "2i", 0.1754, 0.0084, 0.4103], ["H", "2i", 0.2624, 0.6452, 0.8223], ["H", "2i", 0.3023, 0.0435, 0.4906], ["H", "2i", 0.3273, 0.9605, 0.9642], ["H", "2i", 0.3678, 0.7786, 0.1558], ["H", "2i", 0.4751, 0.453, 0.7652], ["H", "2i", 0.4804, 0.0501, 0.2614], ["Cu", "2i", 0.1547, 0.2549, 0.3649], ["C", "2i", 0.0147, 0.4676, 0.7052], ["C", "2i", 0.053, 0.6627, 0.0727], ["C", "2i", 0.041, 0.3493, 0.7962], ["C", "2i", 0.1746, 0.556, 0.0315], ["C", "2i", 0.1938, 0.4416, 0.1297], ["C", "2i", 0.2795, 0.5576, 0.8985], ["C", "2i", 0.3205, 0.3322, 0.0979], ["C", "2i", 0.398, 0.4513, 0.867], ["C", "2i", 0.4235, 0.3356, 0.9664], ["C", "2i", 0.4278, 0.8765, 0.9505], ["C", "2i", 0.4494, 0.7748, 0.0562], ["C", "2i", 0.4643, 0.1289, 0.1773], ["O", "2i", 0.0552, 0.8572, 0.7191], ["O", "2i", 0.052, 0.7126, 0.4853], ["O", "2i", 0.0827, 0.0585, 0.0856], ["O", "2i", 0.1273, 0.9347, 0.2924], ["O", "2i", 0.1632, 0.0438, 0.7557], ["O", "2i", 0.1888, 0.071, 0.4627], ["O", "2i", 0.3213, 0.3298, 0.4887], ["O", "2i", 0.3622, 0.6524, 0.5731], ["O", "2i", 0.4729, 0.8641, 0.5227], ["O", "2i", 0.4985, 0.2529, 0.6493], ["Cl", "2i", 0.0055, 0.9758, 0.7757], ["Cl", "2i", 0.496, 0.2661, 0.512]], "relaxed_in": "r²SCAN+rVV10", "starting_structure": "a measured one from the Crystallography Open Database"}, "ground_state": {"method": "r²SCAN+rVV10", "program": "dft", "energy_above_hull_meV_per_atom": 583, "magnetic_order": "ferromagnetic", "kind_of_order_is_decided_in_this_method": false}, "notes_on_the_results": {"notes": ["By Löwdin's projections, Cu's d orbitals hold 9.29 electrons, and dxy + dx²−y² − (dxz + dyz)/2 − dz² is −0.60, with z along the axis of Vzz. These counts move charge from anions to cations, so they compare only between sites with like neighbours, and to about 0.03 electron. A positive imbalance makes Vzz more positive, but uneven p orbitals, which aren't counted, often outweigh it.", "Where the asymmetry is near 1, Vzz's sign and axis say little.", "The remaining notes are on the crystal's structure and ground state.", "The magnetic order is undecided, since the lowest states are too close to rank with confidence."]}, "run_times": {"this_property": ["r²SCAN+rVV10 single point with electric field gradients (78 atoms, 60 k-points, spin-polarised): 3.4 min on 16 vCPUs (Intel Xeon).", "r²SCAN+rVV10 single point (78 atoms, 60 k-points, spin-polarised): 5.3 min on 16 vCPUs (Intel Xeon).", "Together these used 2.3 vCPU-hours."]}}